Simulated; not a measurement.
{"formula": "DyBi2O4I", "space_group": "P4/mmm", "property": "phonon spectrum", "method": {"name": "harmonic phonons by finite displacements in r²SCAN", "program": "Our DFT code for the forces and phonopy 4.13 for the interpolation, with our own scripts for the force constants and sums", "known_error": "In our tests of r²SCAN on insulators without moments, the highest optical frequency at Γ, without any longitudinal shift, was typically 1.3% from the measured one (91 crystals) and the entropy at 298 K 1.2% (62), with nine in ten within about 6 and 4%, but one soft polar mode was 30% too low."}, "notes": ["The force constants are from frozen waves at 7 distinct wavevectors, on a superlattice that is at least 11 Å across.", "The LO–TO splitting is from Born charges and ε∞ found by perturbation theory in our DFT code with r²SCAN.", "The sums over the modes are given whether or not the crystal survives to each temperature, and leave out anharmonicity and thermal expansion.", "The sums also lack the part of the 4f electrons that are held in the core.", "An instability between the calculated wavevectors could be missed, as could a weak one to a uniform strain.", "The Debye temperature is that of a Debye spectrum with the same mean frequency, and can lie far from the usual one, which rests on the sound waves.", "The dispersion's lines are in the reciprocal axes of the conventional cell, and run from Γ up to the wave that doubles the primitive cell. A point with * is interpolated, which is least sure for the lowest branches, and can make a real mode imaginary. At ζ = 0 the longitudinal modes have their shift for that direction.", "The vibrations are calculated without spin–orbit coupling, which can shift them with such heavy atoms.", "Our tests of these vibrations against measurement had no crystal with a partly filled 4f shell in the core.", "The remaining notes are on the crystal's structure and ground state.", "Dy is calculated as trivalent, with its 4f electrons held in the core, so their moment and levels are left out. Its PAW file is pslibrary's, regenerated with an added f projector that was set by agreement with VASP.", "The gap in r²SCAN is typically 20 to 30% too narrow, by our tests.", "With spin–orbit coupling a gap in r²SCAN is usually too narrow, so it needn't be nearer the real one than the gap without.", "The ground state's values with spin–orbit coupling are our DFT code's without it, plus the changes that VASP finds in r²SCAN, since our DFT code can't add it with our PAW files that hold 4f electrons in the core."], "caution": "The crystal's structure or ground state is in some doubt; see the notes after the results.", "values": {"has_imaginary_modes": false, "highest_frequency_cm-1": 566, "optical_frequencies_at_gamma_cm-1": [57, 57, 58, 58, 67, 104, 104, 122, 189, 259, 259, 266, 266, 302, 399, 431, 450, 450, 452, 452, 537], "frequencies_at_zone_boundary_cm-1": {"Z": [23, 23, 40, 44, 44, 64, 64, 76, 105, 105, 127, 191, 260, 260, 264, 264, 302, 431, 450, 450, 452, 452, 516, 537], "X": [52, 58, 69, 71, 72, 86, 99, 100, 101, 143, 162, 165, 240, 360, 366, 372, 378, 395, 401, 409, 439, 479, 495, 499], "R": [52, 59, 70, 70, 78, 88, 91, 101, 106, 133, 165, 166, 241, 360, 367, 373, 374, 395, 400, 407, 444, 469, 494, 506], "M": [61, 94, 94, 99, 99, 110, 111, 123, 135, 135, 174, 179, 179, 236, 265, 275, 282, 282, 389, 389, 453, 532, 535, 566], "A": [61, 96, 96, 97, 97, 110, 115, 118, 135, 135, 174, 179, 179, 236, 265, 275, 282, 282, 389, 389, 456, 530, 543, 560]}, "dispersion_cm-1": {"(ζ, 0, 0)": {"ζ = 0": [0, 0, 0, 57, 58, 58, 67, 67, 104, 107, 122, 189, 259, 266, 266, 301, 397, 399, 431, 449, 452, 452, 518, 537], "ζ = 1/8*": [19, 30, 45, 58, 61, 62, 74, 76, 104, 110, 128, 179, 269, 273, 276, 306, 397, 400, 425, 447, 449, 457, 517, 533], "ζ = 1/4*": [42, 48, 59, 62, 67, 78, 87, 92, 102, 117, 144, 166, 262, 298, 304, 329, 393, 407, 417, 438, 439, 468, 512, 521], "ζ = 3/8*": [52, 58, 63, 69, 69, 88, 95, 100, 101, 134, 159, 162, 247, 336, 342, 352, 385, 403, 418, 422, 428, 476, 503, 505], "ζ = 1/2": [52, 58, 69, 71, 72, 86, 99, 100, 101, 143, 162, 165, 240, 360, 366, 372, 378, 395, 401, 409, 439, 479, 495, 499]}, "(ζ, ζ, 0)": {"ζ = 0": [0, 0, 0, 57, 58, 58, 67, 67, 104, 107, 122, 189, 259, 266, 266, 301, 397, 399, 431, 449, 452, 452, 518, 537], "ζ = 1/8*": [27, 33, 60, 61, 66, 73, 76, 84, 102, 118, 128, 174, 247, 253, 299, 311, 399, 413, 414, 439, 447, 468, 519, 531], "ζ = 1/4*": [57, 62, 63, 82, 83, 89, 94, 98, 111, 147, 149, 159, 221, 247, 276, 324, 371, 393, 422, 429, 430, 505, 515, 538], "ζ = 3/8*": [59, 85, 91, 93, 95, 95, 102, 118, 122, 146, 170, 172, 214, 230, 258, 298, 308, 322, 404, 407, 445, 526, 530, 556], "ζ = 1/2": [61, 94, 94, 99, 99, 110, 111, 123, 135, 135, 174, 179, 179, 236, 265, 275, 282, 282, 389, 389, 453, 532, 535, 566]}, "(0, 0, ζ)": {"ζ = 0": [0, 0, 0, 57, 57, 58, 58, 93, 104, 104, 122, 191, 259, 259, 266, 266, 301, 431, 449, 449, 452, 452, 516, 537], "ζ = 1/8*": [8, 8, 13, 54, 54, 60, 60, 91, 104, 104, 123, 191, 259, 259, 265, 265, 302, 431, 450, 450, 452, 452, 516, 537], "ζ = 1/4*": [15, 15, 26, 50, 50, 62, 62, 85, 104, 104, 125, 191, 259, 259, 265, 265, 302, 431, 450, 450, 452, 452, 516, 537], "ζ = 3/8*": [21, 21, 36, 46, 46, 63, 63, 79, 105, 105, 127, 191, 260, 260, 264, 264, 302, 431, 450, 450, 452, 452, 516, 537], "ζ = 1/2": [23, 23, 40, 44, 44, 64, 64, 76, 105, 105, 127, 191, 260, 260, 264, 264, 302, 431, 450, 450, 452, 452, 516, 537]}}, "density_of_states": {"bin_width_cm-1": 40, "percent_of_modes": [1, 16, 20, 7, 6, 2, 6, 6, 5, 5, 11, 4, 6, 5, 0]}, "mean_frequency_cm-1": 245, "mean_frequency_by_element_cm-1": {"Dy": 125, "Bi": 112, "O": 384, "I": 73}, "debye_temperature_of_the_mean_frequency_K": 469, "widest_gap_cm-1": 0, "zero_point_energy_meV_per_atom": 45.5, "vibrational_free_energy_meV_per_atom": {"50 K": 45, "100 K": 41, "200 K": 24, "298 K": -2, "600 K": -122, "1000 K": -339}, "vibrational_entropy_J_per_K_mol_atoms": {"50 K": 4.0, "100 K": 10.7, "200 K": 21.5, "298 K": 29.5, "600 K": 45.6, "1000 K": 58.0}, "isochoric_heat_capacity_J_per_K_mol_atoms": {"50 K": 7.0, "100 K": 12.4, "200 K": 18.7, "298 K": 21.5, "600 K": 24.0, "1000 K": 24.6}, "isochoric_specific_heat_at_298_K_J_per_g_K": 0.223, "mean_on_site_force_constant_N_per_m": {"Dy": 178, "Bi": 205, "O": 149, "I": 43}, "rms_displacement_along_one_axis_at_298_K_Å": {"Dy": 0.077, "Bi": 0.076, "O": 0.085, "I": 0.115}, "rms_displacement_along_one_axis_at_0_K_Å": {"Dy": 0.032, "Bi": 0.03, "O": 0.056, "I": 0.044}, "rms_displacement_by_axis_at_298_K_Å": {"Dy": {"c": 0.089, "perpendicular to c": 0.071}, "Bi": {"c": 0.078, "perpendicular to c": 0.074}, "O": {"c": 0.095, "perpendicular to c": 0.08}, "I": {"c": 0.131, "perpendicular to c": 0.106}}}, "structure": {"cell": {"a": 3.907, "c": 9.677}, "sites": [["Dy", "1a", 0, 0, 0], ["Bi", "2h", 0.5, 0.5, 0.2543], ["O", "4i", 0, 0.5, 0.1414], ["I", "1b", 0, 0, 0.5]], "relaxed_in": "r²SCAN", "starting_structure": "a measured one from the Crystallography Open Database"}, "ground_state": {"method": "r²SCAN", "program": "our DFT code", "energy_above_hull_meV_per_atom": 0, "magnetic_order_without_4f_moments": "none"}, "notes_on_the_results": {"notes": ["The optical frequencies at Γ are without the shift of the longitudinal modes, which takes none above the highest.", "The zone's boundary is listed only where a wave doubles the cell. The softest mode there has 67% of its kinetic energy on Bi and 25% on Dy, and moves the atoms mostly perpendicular to c.", "The spectrum has no gap wider than 6 cm⁻¹.", "The remaining notes are on the crystal's structure and ground state.", "The ground state's band edges weren't searched for again with spin–orbit coupling, so its gap with that may be too wide."]}, "run_times": {"this_property": ["Our DFT code, r²SCAN single point, 9 runs (8 atoms, 144 k-points): 10 to 29 s each on 4 vCPUs (AMD EPYC), summing to 3.4 min.", "Our DFT code, r²SCAN single point, 24 runs: from 10 s (16 atoms, 72 k-points) to 36 s (32 atoms, 36 k-points) on 16 vCPUs (AMD EPYC), summing to 7.6 min.", "Our DFT code, r²SCAN DFPT permittivity and Born charges with their ground state (8 atoms, 100 k-points, 400-point k-mesh for the field's response in a reduced basis, 864-point k-mesh for the sum of the electric susceptibility): 2.3 min on 4 vCPUs (AMD EPYC).", "phonopy, phonon spectrum and thermal properties from given force constants (8 atoms): 2 s on 4 vCPUs (AMD EPYC).", "phonopy, phonon density of states from given force constants (8 atoms): 2 s on 4 vCPUs (AMD EPYC).", "phonopy, phonon dispersion from given force constants (8 atoms): 2 s on 4 vCPUs (AMD EPYC).", "Together these used 2.4 vCPU-hours."]}}